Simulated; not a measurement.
{"series": "Exchange of X in MoH2X2 with H2, in the gas", "what_changes": "the ligand X", "about": "These values are gathered from the members' own records, and the series may have further members that aren't given here. A pair of members is compared in the methods that have both. The methods disagree on it if two put it in opposite orders, each by more than any stated margin, and it's otherwise too close to tell if one is within that margin. Signs are counted likewise. A percentage is null where the mean size is within the margin. Agreement between methods doesn't show that they're right.", "quantities": [{"quantity": "the reaction's enthalpy at 298 K, in kJ/mol", "methods_and_checks": ["Single points, in Gaussian bases, on PBE0-D3(BJ) structures, with shared vibrational and spin–orbit terms. CCSD(T) is in a triple-zeta basis, with MP2's correction to quadruple zeta. A member may never have been made. The check that follows covers only the members that are marked as within it. On 30 measured exchange enthalpies (nearly all the mean, per ligand, of replacing all of a centre's halides, methyls or hydrides with HF or water), ωB97M-V is off by a mean of 5 kJ/mol (11%), and passes the marks that were set beforehand."], "members": [{"member": "MoCp2H2 (X = Cp)", "note": "ωB97M-V's reaction energy is 31 kJ/mol below CCSD(T)'s 350 (both electronic), so the main value is unsure. The methods disagree on the spin of MoCpH3: the singlet is lower in ωB97M(2). Every value is for the triplet. Its own record has more doubts.", "ωB97M-V": 318.2, "PBE0-D3(BJ)": 317.5, "r²SCAN-D4": 315.4, "ωB97M(2)": 367.2, "CCSD(T)": 349.6}, {"member": "Mo(EtCp)2H2 (X = EtCp, ethylcyclopentadienyl)", "note": "ωB97M-V's reaction energy is 32 kJ/mol below CCSD(T)'s 353 (both electronic), so the main value is unsure. The methods disagree on the spin of Mo(EtCp)H3: the singlet is lower in ωB97M(2). Every value is for the triplet. Its own record has more doubts.", "ωB97M-V": 321.0, "PBE0-D3(BJ)": 317.0, "r²SCAN-D4": 313.8, "ωB97M(2)": 370.7, "CCSD(T)": 353.2}, {"member": "Mo(iPrCp)2H2 (X = iPrCp, isopropylcyclopentadienyl)", "note": "ωB97M-V's reaction energy is 31 kJ/mol below CCSD(T)'s 354 (both electronic), so the main value is unsure. The methods disagree on the spin of Mo(iPrCp)H3: the singlet is lower in ωB97M(2). Every value is for the triplet. Its own record has more doubts.", "ωB97M-V": 323.6, "PBE0-D3(BJ)": 319.1, "r²SCAN-D4": 314.9, "ωB97M(2)": 372.6, "CCSD(T)": 355.0}], "agreement": {"margin": 4.0, "all methods": {"on_each_member's_sign": {"agree": 3, "disagree": 0}, "on_each_pair's_order": {"agree": 0, "disagree": 0, "too_close_to_tell": 3}}, "PBE0-D3(BJ) against ωB97M-V": {"on_each_member's_sign": {"agree": 3, "disagree": 0}, "on_each_pair's_order": {"agree": 0, "disagree": 0, "too_close_to_tell": 3}, "mean_difference": -3.07, "mean_absolute_difference_as_percent_of_the_mean_size": 1.0, "mean_absolute_difference_in_changes_between_members_as_percent_of_their_mean_size": null}, "r²SCAN-D4 against ωB97M-V": {"on_each_member's_sign": {"agree": 3, "disagree": 0}, "on_each_pair's_order": {"agree": 0, "disagree": 0, "too_close_to_tell": 3}, "mean_difference": -6.23, "mean_absolute_difference_as_percent_of_the_mean_size": 1.9, "mean_absolute_difference_in_changes_between_members_as_percent_of_their_mean_size": null}, "ωB97M(2) against ωB97M-V": {"on_each_member's_sign": {"agree": 3, "disagree": 0}, "on_each_pair's_order": {"agree": 1, "disagree": 0, "too_close_to_tell": 2}, "mean_difference": 49.2, "mean_absolute_difference_as_percent_of_the_mean_size": 15.3, "mean_absolute_difference_in_changes_between_members_as_percent_of_their_mean_size": null}, "CCSD(T) against ωB97M-V": {"on_each_member's_sign": {"agree": 3, "disagree": 0}, "on_each_pair's_order": {"agree": 1, "disagree": 0, "too_close_to_tell": 2}, "mean_difference": 31.7, "mean_absolute_difference_as_percent_of_the_mean_size": 9.9, "mean_absolute_difference_in_changes_between_members_as_percent_of_their_mean_size": null}}}, {"quantity": "the saddle point's enthalpy over the separate reactants at 298 K, in kJ/mol", "methods_and_checks": ["Single points, in Gaussian bases, on PBE0-D3(BJ) structures, with shared vibrational and spin–orbit terms. CCSD(T) is in a triple-zeta basis, with MP2's correction to quadruple zeta. A member may never have been made. The check that follows covers only the members that are marked as within it. A check on 9 measured activation energies (of β-hydride elimination from alkyls of B, Al and Ga, and of the decay of SiH4, Si2H6 and GeH4) missed its marks, as only 5 gave a saddle in PBE0. With ωB97M-V added for such saddles, 9 of the same cases give one, and ωB97M-V is off by a mean of 10 kJ/mol (6.3%), and most on Si2H6, whose saddle lies under its products. Its changes between like molecules are 83% off, and too few are clear for a verdict. Any complex of the two reactants isn't calculated here. Where a Lewis acid meets a base such as NH3 or H2O, the barrier from their complex can be higher by 100 kJ/mol or more."], "members": [{"member": "MoCp2H2 (X = Cp)", "note": "The saddle is a singlet, and leads to products of that spin or to their complex. Reaching the triplet product needs a change of spin, and a saddle in that spin may lie lower. In enthalpy the saddle lies below the separate products, so parting those takes more than this barrier. Oxidative addition followed by reductive elimination, a common path on a centre with d electrons to spare, wasn't searched. ωB97M-V's reaction energy is 31 kJ/mol below CCSD(T)'s 350 (both electronic), so the main value is unsure. Its own record has more doubts.", "ωB97M-V": 227.9, "PBE0-D3(BJ)": 207.2, "r²SCAN-D4": 202.6, "ωB97M(2)": 227.8, "CCSD(T)": 219.1}, {"member": "Mo(EtCp)2H2 (X = EtCp, ethylcyclopentadienyl)", "note": "The saddle is a singlet, and leads to products of that spin or to their complex. Reaching the triplet product needs a change of spin, and a saddle in that spin may lie lower. In enthalpy the saddle lies below the separate products, so parting those takes more than this barrier. Oxidative addition followed by reductive elimination, a common path on a centre with d electrons to spare, wasn't searched. ωB97M-V's reaction energy is 32 kJ/mol below CCSD(T)'s 353 (both electronic), so the main value is unsure. Its own record has more doubts.", "ωB97M-V": 294.8, "PBE0-D3(BJ)": 269.0, "r²SCAN-D4": 260.3, "ωB97M(2)": 296.9, "CCSD(T)": 293.5}], "agreement": {"margin": 4.0, "all methods": {"on_each_member's_sign": {"agree": 2, "disagree": 0}, "on_each_pair's_order": {"agree": 1, "disagree": 0}}, "PBE0-D3(BJ) against ωB97M-V": {"on_each_member's_sign": {"agree": 2, "disagree": 0}, "on_each_pair's_order": {"agree": 1, "disagree": 0}, "mean_difference": -23.3, "mean_absolute_difference_as_percent_of_the_mean_size": 8.9, "mean_absolute_difference_in_changes_between_members_as_percent_of_their_mean_size": 7.6}, "r²SCAN-D4 against ωB97M-V": {"on_each_member's_sign": {"agree": 2, "disagree": 0}, "on_each_pair's_order": {"agree": 1, "disagree": 0}, "mean_difference": -29.9, "mean_absolute_difference_as_percent_of_the_mean_size": 11.4, "mean_absolute_difference_in_changes_between_members_as_percent_of_their_mean_size": 13.8}, "ωB97M(2) against ωB97M-V": {"on_each_member's_sign": {"agree": 2, "disagree": 0}, "on_each_pair's_order": {"agree": 1, "disagree": 0}, "mean_difference": 1.0, "mean_absolute_difference_as_percent_of_the_mean_size": 0.4, "mean_absolute_difference_in_changes_between_members_as_percent_of_their_mean_size": 3.3}, "CCSD(T) against ωB97M-V": {"on_each_member's_sign": {"agree": 2, "disagree": 0}, "on_each_pair's_order": {"agree": 1, "disagree": 0}, "mean_difference": -5.05, "mean_absolute_difference_as_percent_of_the_mean_size": 1.9, "mean_absolute_difference_in_changes_between_members_as_percent_of_their_mean_size": 11.2}}}]}